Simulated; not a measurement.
{"formula": "MnPd2Cu", "space_group": "Fm-3m", "property": "Bader charges", "method": {"name": "r²SCAN, with Bader's analysis of the density", "program": "our DFT code", "known_error": "In our tests on over 100 crystals, our DFT code's and VASP's mean charges of an element differed by 0.01 e in the median, and by about 0.3 e at most, in perchlorates, where our DFT code's match a calculation with all the electrons."}, "notes": ["A Bader charge is not an oxidation state: in a salt it's usually smaller, and in an alloy it also counts how the atoms share the space.", "Our own script averages the atoms' charges, and gives any maximum of the density on a bond between two like atoms of a non-metal or metalloid to those atoms.", "Electrons between the atoms, as in an electride, count as an atom's unless the density has a maximum there.", "The remaining notes are on the crystal's structure and ground state.", "r²SCAN can give a metal moments that are too large, or that the real one lacks, and can choose the wrong order."], "values": {"mean_charges_e": {"Mn": 0.92, "Pd": -0.53, "Cu": 0.15}, "mean_basin_volumes_Å3": {"Mn": 10.7, "Pd": 16.9, "Cu": 11.6}}, "structure": {"cell": {"a": 6.08}, "sites": [["Mn", "4a", 0, 0, 0], ["Pd", "8c", 0.25, 0.25, 0.25], ["Cu", "4b", 0.5, 0.5, 0.5]], "relaxed_in": "r²SCAN", "starting_structure": "a calculated one from the Open Quantum Materials Database"}, "ground_state": {"method": "r²SCAN", "program": "our DFT code", "energy_above_hull_meV_per_atom": 14, "magnetic_order": "ferromagnetic"}, "notes_on_the_results": {"notes": ["The remaining notes are on the crystal's structure and ground state.", "The crystal lies 14 meV per atom above another structure of this formula, one from OQMD in space group P4/mmm."]}, "run_times": {"this_property": ["Our DFT code, r²SCAN single point with Bader charges (4 atoms, 16×16×16 k-mesh, spin-polarised): 24 s on 4 vCPUs (AMD EPYC)."]}}